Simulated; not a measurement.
{"formula": "PdSe", "space_group": "P4_2/mbc", "property": "point defect", "of": {"defect": "Cl on Se's site", "site": ["Se", "8g", 0.4036, 0.9036, 0.25]}, "method": {"name": "HSE06 supercell at one k-point, with the atoms held where r²SCAN left them after a search in PBEsol, and corrected for its size", "program": "VASP 6.6.1, with our DFT code for the band gap and the permittivities, and pydefect 0.10.1 for the correction", "known_error": "Twenty donors' levels were 0.13 eV from measured ones on average, but the eight deeper than 0.1 eV were 0.3 off and the worst 1.2."}, "notes": ["Only the nearest neighbours are listed, so longer bonds may be left out."], "caution": "Some of these results are doubtful; see the notes after them.", "values": {"host_band_gap_eV": 0.92, "stable_charges": [1, 0], "further_charges_may_be_stable": true, "transition_levels": [{"charges": "+1/0", "above_valence_band_eV": null, "below_conduction_band_eV": null}]}, "structure": {"cell": {"a": 11.688, "c": 7.057}, "sites": [["Pd", "8g", 0.1128, 0.6128, 0.25], ["Pd", "8h", 0.0448, 0.1303, 0], ["Pd", "8h", 0.2314, 0.3578, 0], ["Se", "8g", 0.4036, 0.9036, 0.25], ["Se", "16i", 0.1103, 0.823, 0.2245]], "relaxed_in": "r²SCAN", "starting_structure": "a measured one from the Crystallography Open Database"}, "ground_state": {"method": "r²SCAN", "program": "our DFT code", "energy_above_hull_meV_per_atom": 0, "magnetic_order": "none"}, "notes_on_the_results": {"notes": ["Charges from +1 to −1 were calculated, in a supercell of 96 atoms whose images lie 13.7 Å apart. There, at one mean-value k-point, away from Γ, VASP relaxed eleven defect structures with PBEsol, and then, with r²SCAN, the best at each charge that the defect held. A relaxation stops, often at its first step in the second functional, once it is predicted to gain under 4 meV more in the first or 8 meV in the second, and that gain is counted. One that runs out of steps may have up to 50 meV left. The size correction (after Kumagai and Oba) uses a static permittivity of 20 to 21 by axis, from our DFT code's perturbation theory with r²SCAN. That functional gives this crystal a direct gap of only 0.50 eV, so the permittivity is a rough one, from a coarse k-mesh that avoids the points of high symmetry. Of two sites it is on the one that is lowest at a charge of +1, by 0.07 eV in PBEsol. Its other charges were started only there, and on another site its levels may differ.", "VASP then ran HSE06 on two of the defect's structures and on the perfect cell, with the atoms held. Those are the states that were stable in r²SCAN or might become so, and the hybrid hasn't tested any other charge. The valence-band top is the perfect cell's highest level, moved by r²SCAN's step from its k-point to the true top, and the gap of 0.9 eV is HSE06's by our DFT code.", "A carrier is widely spread in the hybrid. In so small a cell its exchange with itself and the size correction then make its level too deep, so that isn't settled.", "As the Fermi level rises through the gap, the defect's charge goes from +1 to 0. (+1/0) isn't settled, and came out 0.85 eV above the valence-band top and 0.07 eV below the conduction-band bottom. No negative state was found to be stable in the gap.", "Counting from the valence-band top, the study from r²SCAN's energies, in the same gap, has (+1/0) shallow, about 0.011 eV from the conduction-band bottom by a hydrogen-like model.", "At a charge of +1, it has 4 Pd at 2.42 to 2.47 Å, where Se had 4 Pd at 2.43 to 2.45 Å. At a charge of 0, with one unpaired electron, it has 4 Pd at 2.42 to 2.48 Å, where Se had 4 Pd at 2.43 to 2.45 Å.", "At a charge of 0 a carrier has a wide orbital, which in so small a cell gains up to 0.07 eV too much by exchange with itself, so it may be bound that much less.", "At a charge of −1 the extra electrons spread widely from each of the search's usual starting structures that settled in PBEsol, whose conduction band lies too low. So four distorted starting structures were relaxed again at a k-point where that band lies 0.17 eV higher. None gave a settled structure with those electrons localised in the gap. A DX centre isn't ruled out.", "Another form of this crystal is 1 meV per atom lower, so this one may be unstable to a distortion that this supercell can't hold.", "The remaining notes are on the crystal's structure and ground state.", "In r²SCAN, a gap as narrow as this crystal's is often half the real one, or less."]}, "run_times": {"this_property": ["Our DFT code, r²SCAN single point (48 atoms, 12 k-points): 3.4 min on 4 vCPUs (AMD EPYC 7R43).", "Our DFT code, HSE06 single point with band energies (48 atoms, 4 k-points, bands at 6 k-points): 9.0 min on 32 vCPUs (AMD EPYC).", "Our DFT code, HSE06 single point (48 atoms, 4 k-points): 3.1 min on 32 vCPUs (AMD EPYC).", "Our DFT code, r²SCAN single point with band energies (48 atoms, 36 k-points, bands at 4 k-points): 2.7 min on 4 vCPUs (Intel Xeon Platinum 8259CL).", "Our DFT code, r²SCAN DFPT permittivity and Born charges with their ground state (48 atoms, 8 k-points): 33 min on 16 vCPUs (AMD EPYC).", "Our DFT code, r²SCAN DFPT Γ-point phonons with their ground state (48 atoms, 8 k-points): 13 min on one H100 GPU.", "pydefect, finite-size charge corrections, 11 runs: 2 s each on 4 vCPUs (AMD EPYC), summing to 22 s.", "Its runs, timed or not, include those on the perfect crystal, and the semilocal search for the defect's structures."]}}